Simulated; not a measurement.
{"material": "amorphous Y₀.₉Ga₀.₁O₁.₅ on 4H-SiC", "family": "amorphous insulators on GaN and silicon carbide", "design": {"channel": "4H-SiC", "host": "Y", "guest": "Ga", "share": 0.1, "nitrogen": 0}, "what": "one periodic stack of partly crystallised Y₀.₉Ga₀.₁O₁.₅ and 4H-SiC(0001), with two interfaces", "formula": "Ga4Y34C120H24O69Si120", "method": "Quenched from the melt with the learned potential PET-MAD, and partly relaxed in r²SCAN with the channel's inner planes held. The barriers use this stack's line-up, HSE06 edges for the channel, and dielectric-dependent PBE0 edges for the vibrating glass. The channel is two mirrored halves, whose backs are capped with hydrogen and face each other across a gap.", "check_against_measurements": {"summary": "Barriers for holes were compared with 18 photoemission values from three groups, mostly of simple oxides on GaN. A change of insulator within one group's values was 0.63 eV off, against 1.03 eV for predicting no change, but among the metal oxides alone it was hardly better than predicting no change. Barriers for electrons failed the same check (1.6 eV off, no better than no change), and oxynitrides, the interface's own dipole and the other properties are unchecked.", "properties": {"barrier for holes": {"bar": "missed, with an error in a change of 0.63 eV, where 0.5 was allowed and predicting no change gives 1.03", "least_change_taken_as_resolved": "0.65 eV"}}, "failed": {"barrier for electrons": "an error in a change of 1.63 eV, against a bar of 0.50 and 1.60 for predicting no change"}}, "known_limit": "Against 12 measured cases on GaN and SiC, ten of this method's conduction edges were within about 0.8 eV, as often high as low. MgO's was about 3 eV too low, and that of an oxide of Al and Ti 1.5 eV too high. So a change in the barrier for electrons between insulators was no better than predicting none.", "caveats": ["By our own rule, a cell is partly crystallised if its cations' strongest Bragg peak is over half a perfect crystal's. Glassy ones have 0.15 to 0.4 of it, and some lie between.", "The hybrid's gaps of these glasses can miss those of real films by about 2 eV either way. Silica's is 9.9 eV against a measured 8.9 (Afanas'ev and Stesmans, 2000), and MgO's barriers on GaN are 2.3 eV for holes and 0.1 for electrons, against a measured 1.2 and 2.8 (Supardan and colleagues, 2019)."], "quench_ps": 13.8, "partly_crystallised": true, "strongest_bragg_peak_of_the_cations": 0.626, "barriers_ev": {"electrons": -0.189, "holes": 2.731}, "r2scan_gap_at_one_k_point_ev": 2.399, "largest_force_left_ev_angstrom": 0.12, "structure_from_learned_potential": {"lattice_angstrom": [[9.228, 5.328, 0.0], [-9.228, 5.328, 0.0], [0.0, 0.0, 44.906]], "sites_fractional": [["Si", 0.9998, 0.499, 0.6103], ["Si", 0.1694, 0.836, 0.6113], ["Si", 0.9989, 0.9991, 0.6118], ["Si", 0.167, 0.3332, 0.6106], ["Si", 0.3351, 0.6654, 0.6114], ["Si", 0.3402, 0.1698, 0.6106], ["Si", 0.5032, 0.502, 0.61], ["Si", 0.672, 0.8358, 0.6108], ["Si", 0.5016, 0.0042, 0.6099], ["Si", 0.6701, 0.3379, 0.6099], ["Si", 0.8354, 0.669, 0.6091], ["Si", 0.8329, 0.1663, 0.6108], ["C", 0.1687, 0.6675, 0.5974], ["C", 0.3344, 0.0012, 0.5962], ["C", 0.1684, 0.166, 0.5978], ["C", 0.3348, 0.4998, 0.5968], ["C", 0.5023, 0.8346, 0.5975], ["C", 0.5031, 0.3363, 0.596], ["C", 0.6681, 0.6685, 0.596], ["C", 0.8355, 0.0013, 0.5965], ["C", 0.6684, 0.1699, 0.5963], ["C", 0.8359, 0.5023, 0.5958], ["C", 0.0025, 0.8356, 0.5967], ["C", 0.0008, 0.3331, 0.5964], ["Si", 0.1671, 0.6669, 0.5547], ["Si", 0.3332, 0.0001, 0.5543], ["Si", 0.1666, 0.1662, 0.5549], ["Si", 0.3334, 0.4999, 0.5544], ["Si", 0.5003, 0.8334, 0.5547], ["Si", 0.5004, 0.3337, 0.5541], ["Si", 0.6667, 0.667, 0.5541], ["Si", 0.8338, 0.0002, 0.5544], ["Si", 0.667, 0.1674, 0.5543], ["Si", 0.8337, 0.5002, 0.554], ["Si", 0.0006, 0.834, 0.5545], ["Si", 0.0001, 0.3332, 0.5544], ["C", 0.1667, 0.5, 0.5403], ["C", 0.3333, 0.8333, 0.5403], ["C", 0.1667, 1.0, 0.5403], ["C", 0.3333, 0.3333, 0.5403], ["C", 0.5, 0.6667, 0.5403], ["C", 0.5, 0.1667, 0.5403], ["C", 0.6667, 0.5, 0.5403], ["C", 0.8333, 0.8333, 0.5403], ["C", 0.6667, 1.0, 0.5403], ["C", 0.8333, 0.3333, 0.5403], ["C", 0.0, 0.6667, 0.5403], ["C", 0.0, 0.1667, 0.5403], ["Si", 0.1667, 0.5, 0.4981], ["Si", 0.3333, 0.8333, 0.4981], ["Si", 0.1667, 1.0, 0.4981], ["Si", 0.3333, 0.3333, 0.4981], ["Si", 0.5, 0.6667, 0.4981], ["Si", 0.5, 0.1667, 0.4981], ["Si", 0.6667, 0.5, 0.4981], ["Si", 0.8333, 0.8333, 0.4981], ["Si", 0.6667, 1.0, 0.4981], ["Si", 0.8333, 0.3333, 0.4981], ["Si", 0.0, 0.6667, 0.4981], ["Si", 0.0, 0.1667, 0.4981], ["C", 0.1667, 0.6667, 0.4841], ["C", 0.3333, 0.0, 0.4841], ["C", 0.1667, 0.1667, 0.4841], ["C", 0.3333, 0.5, 0.4841], ["C", 0.5, 0.8333, 0.4841], ["C", 0.5, 0.3333, 0.4841], ["C", 0.6667, 0.6667, 0.4841], ["C", 0.8333, 0.0, 0.4841], ["C", 0.6667, 0.1667, 0.4841], ["C", 0.8333, 0.5, 0.4841], ["C", 0.0, 0.8333, 0.4841], ["C", 0.0, 0.3333, 0.4841], ["Si", 0.1667, 0.6667, 0.442], ["Si", 0.3333, 0.0, 0.442], ["Si", 0.1667, 0.1667, 0.442], ["Si", 0.3333, 0.5, 0.442], ["Si", 0.5, 0.8333, 0.442], ["Si", 0.5, 0.3333, 0.442], ["Si", 0.6667, 0.6667, 0.442], ["Si", 0.8333, 0.0, 0.442], ["Si", 0.6667, 0.1667, 0.442], ["Si", 0.8333, 0.5, 0.442], ["Si", 0.0, 0.8333, 0.442], ["Si", 0.0, 0.3333, 0.442], ["C", 1.0, 0.5, 0.4282], ["C", 0.1667, 0.8333, 0.4282], ["C", 0.0, 0.0, 0.4282], ["C", 0.1667, 0.3333, 0.4282], ["C", 0.3333, 0.6667, 0.4282], ["C", 0.3333, 0.1667, 0.4282], ["C", 0.5, 0.5, 0.4282], ["C", 0.6667, 0.8333, 0.4282], ["C", 0.5, 1.0, 0.4282], ["C", 0.6667, 0.3333, 0.4282], ["C", 0.8333, 0.6667, 0.4282], ["C", 0.8333, 0.1667, 0.4282], ["Si", 1.0, 0.5, 0.386], ["Si", 0.1667, 0.8333, 0.386], ["Si", 0.0, 0.0, 0.386], ["Si", 0.1667, 0.3333, 0.386], ["Si", 0.3333, 0.6667, 0.386], ["Si", 0.3333, 0.1667, 0.386], ["Si", 0.5, 0.5, 0.386], ["Si", 0.6667, 0.8333, 0.386], ["Si", 0.5, 1.0, 0.386], ["Si", 0.6667, 0.3333, 0.386], ["Si", 0.8333, 0.6667, 0.386], ["Si", 0.8333, 0.1667, 0.386], ["C", 0.1667, 0.6667, 0.3719], ["C", 0.3333, 0.0, 0.3719], ["C", 0.1667, 0.1667, 0.3719], ["C", 0.3333, 0.5, 0.3719], ["C", 0.5, 0.8333, 0.3719], ["C", 0.5, 0.3333, 0.3719], ["C", 0.6667, 0.6667, 0.3719], ["C", 0.8333, 0.0, 0.3719], ["C", 0.6667, 0.1667, 0.3719], ["C", 0.8333, 0.5, 0.3719], ["C", 0.0, 0.8333, 0.3719], ["C", 0.0, 0.3333, 0.3719], ["H", 0.1667, 0.6667, 0.3481], ["H", 0.3333, 0.0, 0.3481], ["H", 0.1667, 0.1667, 0.3481], ["H", 0.3333, 0.5, 0.3481], ["H", 0.5, 0.8333, 0.3481], ["H", 0.5, 0.3333, 0.3481], ["H", 0.6667, 0.6667, 0.3481], ["H", 0.8333, 0.0, 0.3481], ["H", 0.6667, 0.1667, 0.3481], ["H", 0.8333, 0.5, 0.3481], ["H", 0.0, 0.8333, 0.3481], ["H", 0.0, 0.3333, 0.3481], ["Si", 0.0024, 0.5024, 0.0002], ["Si", 0.1673, 0.8423, 0.9992], ["Si", 0.9948, 0.0022, 0.0006], ["Si", 0.1687, 0.3356, 0.0001], ["Si", 0.3338, 0.6678, 0.9989], ["Si", 0.334, 0.1702, 0.9995], ["Si", 0.502, 0.5039, 0.9998], ["Si", 0.6636, 0.8383, 0.9998], ["Si", 0.5007, 0.0083, 0.9999], ["Si", 0.6709, 0.3392, 0.9996], ["Si", 0.8364, 0.6686, 0.0001], ["Si", 0.8317, 0.1694, 0.9989], ["C", 0.1691, 0.6727, 0.0127], ["C", 0.3335, 0.0046, 0.014], ["C", 0.1664, 0.1683, 0.0137], ["C", 0.3347, 0.5031, 0.0138], ["C", 0.497, 0.8369, 0.0133], ["C", 0.5011, 0.3368, 0.0134], ["C", 0.6685, 0.671, 0.0132], ["C", 0.8297, 0.0026, 0.0141], ["C", 0.6674, 0.1709, 0.014], ["C", 0.8365, 0.5033, 0.0143], ["C", 1.0, 0.8369, 0.0141], ["C", 0.0015, 0.3351, 0.0137], ["Si", 0.1674, 0.6681, 0.0555], ["Si", 0.3333, 0.0007, 0.056], ["Si", 0.1668, 0.167, 0.0559], ["Si", 0.3335, 0.5006, 0.056], ["Si", 0.4993, 0.8339, 0.0557], ["Si", 0.5001, 0.3338, 0.0557], ["Si", 0.6672, 0.6675, 0.0557], ["Si", 0.8325, 0.0004, 0.056], ["Si", 0.6669, 0.1674, 0.0559], ["Si", 0.8338, 0.5004, 0.0561], ["Si", 0.0001, 0.8338, 0.056], ["Si", 0.0001, 0.3333, 0.0558], ["C", 0.1667, 0.5, 0.07], ["C", 0.3333, 0.8333, 0.07], ["C", 0.1667, 1.0, 0.07], ["C", 0.3333, 0.3333, 0.07], ["C", 0.5, 0.6667, 0.07], ["C", 0.5, 0.1667, 0.07], ["C", 0.6667, 0.5, 0.07], ["C", 0.8333, 0.8333, 0.07], ["C", 0.6667, 1.0, 0.07], ["C", 0.8333, 0.3333, 0.07], ["C", 0.0, 0.6667, 0.07], ["C", 0.0, 0.1667, 0.07], ["Si", 0.1667, 0.5, 0.1121], ["Si", 0.3333, 0.8333, 0.1121], ["Si", 0.1667, 1.0, 0.1121], ["Si", 0.3333, 0.3333, 0.1121], ["Si", 0.5, 0.6667, 0.1121], ["Si", 0.5, 0.1667, 0.1121], ["Si", 0.6667, 0.5, 0.1121], ["Si", 0.8333, 0.8333, 0.1121], ["Si", 0.6667, 1.0, 0.1121], ["Si", 0.8333, 0.3333, 0.1121], ["Si", 0.0, 0.6667, 0.1121], ["Si", 0.0, 0.1667, 0.1121], ["C", 0.1667, 0.6667, 0.1262], ["C", 0.3333, 0.0, 0.1262], ["C", 0.1667, 0.1667, 0.1262], ["C", 0.3333, 0.5, 0.1262], ["C", 0.5, 0.8333, 0.1262], ["C", 0.5, 0.3333, 0.1262], ["C", 0.6667, 0.6667, 0.1262], ["C", 0.8333, 0.0, 0.1262], ["C", 0.6667, 0.1667, 0.1262], ["C", 0.8333, 0.5, 0.1262], ["C", 0.0, 0.8333, 0.1262], ["C", 0.0, 0.3333, 0.1262], ["Si", 0.1667, 0.6667, 0.1682], ["Si", 0.3333, 0.0, 0.1682], ["Si", 0.1667, 0.1667, 0.1682], ["Si", 0.3333, 0.5, 0.1682], ["Si", 0.5, 0.8333, 0.1682], ["Si", 0.5, 0.3333, 0.1682], ["Si", 0.6667, 0.6667, 0.1682], ["Si", 0.8333, 0.0, 0.1682], ["Si", 0.6667, 0.1667, 0.1682], ["Si", 0.8333, 0.5, 0.1682], ["Si", 0.0, 0.8333, 0.1682], ["Si", 0.0, 0.3333, 0.1682], ["C", 1.0, 0.5, 0.1821], ["C", 0.1667, 0.8333, 0.1821], ["C", 0.0, 0.0, 0.1821], ["C", 0.1667, 0.3333, 0.1821], ["C", 0.3333, 0.6667, 0.1821], ["C", 0.3333, 0.1667, 0.1821], ["C", 0.5, 0.5, 0.1821], ["C", 0.6667, 0.8333, 0.1821], ["C", 0.5, 1.0, 0.1821], ["C", 0.6667, 0.3333, 0.1821], ["C", 0.8333, 0.6667, 0.1821], ["C", 0.8333, 0.1667, 0.1821], ["Si", 1.0, 0.5, 0.2243], ["Si", 0.1667, 0.8333, 0.2243], ["Si", 0.0, 0.0, 0.2243], ["Si", 0.1667, 0.3333, 0.2243], ["Si", 0.3333, 0.6667, 0.2243], ["Si", 0.3333, 0.1667, 0.2243], ["Si", 0.5, 0.5, 0.2243], ["Si", 0.6667, 0.8333, 0.2243], ["Si", 0.5, 1.0, 0.2243], ["Si", 0.6667, 0.3333, 0.2243], ["Si", 0.8333, 0.6667, 0.2243], ["Si", 0.8333, 0.1667, 0.2243], ["C", 0.1667, 0.6667, 0.2383], ["C", 0.3333, 0.0, 0.2383], ["C", 0.1667, 0.1667, 0.2383], ["C", 0.3333, 0.5, 0.2383], ["C", 0.5, 0.8333, 0.2383], ["C", 0.5, 0.3333, 0.2383], ["C", 0.6667, 0.6667, 0.2383], ["C", 0.8333, 0.0, 0.2383], ["C", 0.6667, 0.1667, 0.2383], ["C", 0.8333, 0.5, 0.2383], ["C", 0.0, 0.8333, 0.2383], ["C", 0.0, 0.3333, 0.2383], ["H", 0.1667, 0.6667, 0.2622], ["H", 0.3333, 0.0, 0.2622], ["H", 0.1667, 0.1667, 0.2622], ["H", 0.3333, 0.5, 0.2622], ["H", 0.5, 0.8333, 0.2622], ["H", 0.5, 0.3333, 0.2622], ["H", 0.6667, 0.6667, 0.2622], ["H", 0.8333, 0.0, 0.2622], ["H", 0.6667, 0.1667, 0.2622], ["H", 0.8333, 0.5, 0.2622], ["H", 0.0, 0.8333, 0.2622], ["H", 0.0, 0.3333, 0.2622], ["O", 0.9846, 0.0027, 0.9644], ["O", 0.2449, 0.786, 0.9053], ["Y", 0.1227, 0.0151, 0.8065], ["O", 0.3471, 0.4665, 0.7549], ["O", 0.6359, 0.0167, 0.7885], ["O", 0.7087, 0.6129, 0.8554], ["Y", 0.219, 0.9059, 0.7403], ["O", 0.7598, 0.2234, 0.8423], ["Y", 0.4676, 0.8571, 0.9319], ["O", 0.3478, 0.1014, 0.712], ["O", 0.343, 0.6602, 0.6481], ["O", 0.9235, 0.7873, 0.81], ["O", 0.5435, 0.9994, 0.7083], ["Y", 0.8322, 0.8314, 0.6837], ["O", 0.1517, 0.519, 0.7985], ["O", 0.8167, 0.6123, 0.6968], ["O", 0.5032, 0.012, 0.6462], ["Y", 0.5431, 0.1777, 0.682], ["O", 0.1498, 0.5358, 0.6983], ["O", 0.9545, 0.4771, 0.9028], ["O", 0.3385, 0.6579, 0.9613], ["O", 0.817, 0.9801, 0.7196], ["O", 0.6744, 0.3455, 0.9637], ["Y", 0.7823, 0.4775, 0.7355], ["Y", 0.0289, 0.6493, 0.8015], ["O", 0.9637, 0.2852, 0.7569], ["O", 0.7577, 0.9167, 0.8465], ["O", 0.5315, 0.0497, 0.8995], ["O", 0.9452, 0.8128, 0.9106], ["O", 0.3595, 0.7516, 0.7551], ["Y", 0.1359, 0.0295, 0.9339], ["O", 0.527, 0.6784, 0.7001], ["Y", 0.1582, 0.2498, 0.8707], ["Y", 0.7147, 0.7249, 0.9344], ["Y", 0.8135, 0.4401, 0.8639], ["O", 0.3309, 0.1643, 0.9626], ["O", 0.513, 0.569, 0.908], ["Y", 0.9742, 0.3143, 0.6781], ["O", 0.9916, 0.9892, 0.6487], ["Ga", 0.4764, 0.4035, 0.8869], ["Y", 0.4031, 0.8422, 0.8023], ["O", 0.3229, 0.2162, 0.9012], ["O", 0.8047, 0.457, 0.8079], ["O", 0.0578, 0.3755, 0.8533], ["Y", 0.0193, 0.1197, 0.7433], ["O", 0.1534, 0.2541, 0.7044], ["Y", 0.1605, 0.5245, 0.7475], ["Y", 0.9673, 0.2828, 0.8101], ["Y", 0.9266, 0.807, 0.8614], ["O", 0.6831, 0.8392, 0.6475], ["Y", 0.71, 0.1183, 0.7394], ["O", 0.6708, 0.3509, 0.6467], ["O", 0.2193, 0.4517, 0.9082], ["O", 0.6186, 0.3582, 0.8912], ["Ga", 0.7354, 0.9264, 0.8057], ["O", 0.5458, 0.3855, 0.7013], ["O", 0.6475, 0.838, 0.9633], ["O", 0.842, 0.6657, 0.9636], ["O", 0.3589, 0.175, 0.647], ["Y", 0.6936, 0.588, 0.8045], ["O", 0.6679, 0.5819, 0.756], ["O", 0.1803, 0.3433, 0.963], ["O", 0.0572, 0.8844, 0.705], ["O", 0.4986, 0.0202, 0.9632], ["O", 0.9917, 0.4935, 0.6469], ["Y", 0.6002, 0.2238, 0.806], ["O", 0.1668, 0.3351, 0.6472], ["Y", 0.4251, 0.2978, 0.745], ["O", 0.0104, 0.5042, 0.9639], ["O", 0.1422, 0.0082, 0.857], ["Y", 0.3348, 0.9686, 0.8705], ["Y", 0.0395, 0.6677, 0.6786], ["O", 0.6334, 0.8507, 0.9018], ["Y", 0.5234, 0.2115, 0.9327], ["O", 0.5107, 0.5045, 0.6472], ["Ga", 0.6652, 0.5002, 0.6686], ["Y", 0.33, 0.4405, 0.807], ["Y", 0.1716, 0.5857, 0.8746], ["Y", 0.5515, 0.7011, 0.8636], ["O", 0.9166, 0.0401, 0.7902], ["O", 0.502, 0.5116, 0.9629], ["O", 0.4223, 0.0376, 0.827], ["Y", 0.0207, 0.6694, 0.9335], ["O", 0.3753, 0.7541, 0.8494], ["O", 0.7878, 0.2995, 0.7058], ["O", 0.8296, 0.165, 0.6467], ["O", 0.8295, 0.6672, 0.6457], ["O", 0.2091, 0.8641, 0.7893], ["Ga", 0.3437, 0.4962, 0.9411], ["Y", 0.5152, 0.8482, 0.6736], ["O", 0.5718, 0.7257, 0.802], ["O", 0.0217, 0.6586, 0.8527], ["Y", 0.7466, 0.0672, 0.8795], ["O", 0.1621, 0.8564, 0.9624], ["O", 0.0184, 0.627, 0.7488], ["Y", 0.334, 0.4831, 0.6799], ["O", 0.1519, 0.2365, 0.8182], ["O", 0.3885, 0.4505, 0.8551], ["O", 0.834, 0.1759, 0.963], ["O", 0.1677, 0.8378, 0.6478], ["Y", 0.5356, 0.6879, 0.7474], ["O", 0.9615, 0.1484, 0.8993], ["Y", 0.9959, 0.3263, 0.9336], ["O", 0.2031, 0.0955, 0.761], ["O", 0.6098, 0.2521, 0.7568], ["O", 0.4856, 0.3609, 0.7989], ["Y", 0.1858, 0.0895, 0.6784]]}, "structure_after_r2scan": {"lattice_angstrom": [[9.228, 5.328, 0.0], [-9.228, 5.328, 0.0], [0.0, 0.0, 44.906]], "sites_fractional": [["Si", 0.9978, 0.4951, 0.6096], ["Si", 0.1674, 0.8336, 0.6116], ["Si", 0.9973, 0.9961, 0.611], ["Si", 0.1652, 0.3293, 0.6104], ["Si", 0.3345, 0.666, 0.6111], ["Si", 0.3389, 0.1672, 0.6105], ["Si", 0.5021, 0.4997, 0.6102], ["Si", 0.6704, 0.8333, 0.6105], ["Si", 0.5007, 0.0015, 0.6101], ["Si", 0.6685, 0.3352, 0.6099], ["Si", 0.8336, 0.666, 0.6088], ["Si", 0.831, 0.1627, 0.6105], ["C", 0.167, 0.6655, 0.5975], ["C", 0.3333, 0.9987, 0.5965], ["C", 0.1675, 0.1636, 0.5974], ["C", 0.3335, 0.4984, 0.5973], ["C", 0.5016, 0.8332, 0.5972], ["C", 0.5017, 0.3342, 0.596], ["C", 0.6667, 0.6661, 0.596], ["C", 0.8341, 0.9987, 0.5962], ["C", 0.667, 0.1676, 0.5964], ["C", 0.8343, 0.4996, 0.5957], ["C", 0.001, 0.8328, 0.5965], ["C", 0.9996, 0.3301, 0.5962], ["Si", 0.1669, 0.6667, 0.5548], ["Si", 0.3329, 0.9995, 0.5544], ["Si", 0.1665, 0.1657, 0.5547], ["Si", 0.3333, 0.4997, 0.5546], ["Si", 0.5003, 0.8332, 0.5546], ["Si", 0.5002, 0.3334, 0.5541], ["Si", 0.6664, 0.6666, 0.5541], ["Si", 0.8335, 0.9997, 0.5543], ["Si", 0.6667, 0.167, 0.5543], ["Si", 0.8334, 0.4997, 0.5539], ["Si", 0.0004, 0.8335, 0.5544], ["Si", 0.9998, 0.3326, 0.5543], ["C", 0.1667, 0.5, 0.5403], ["C", 0.3333, 0.8333, 0.5403], ["C", 0.1667, 1.0, 0.5403], ["C", 0.3333, 0.3333, 0.5403], ["C", 0.5, 0.6667, 0.5403], ["C", 0.5, 0.1667, 0.5403], ["C", 0.6667, 0.5, 0.5403], ["C", 0.8333, 0.8333, 0.5403], ["C", 0.6667, 1.0, 0.5403], ["C", 0.8333, 0.3333, 0.5403], ["C", 0.0, 0.6667, 0.5403], ["C", 0.0, 0.1667, 0.5403], ["Si", 0.1667, 0.5, 0.4981], ["Si", 0.3333, 0.8333, 0.4981], ["Si", 0.1667, 1.0, 0.4981], ["Si", 0.3333, 0.3333, 0.4981], ["Si", 0.5, 0.6667, 0.4981], ["Si", 0.5, 0.1667, 0.4981], ["Si", 0.6667, 0.5, 0.4981], ["Si", 0.8333, 0.8333, 0.4981], ["Si", 0.6667, 1.0, 0.4981], ["Si", 0.8333, 0.3333, 0.4981], ["Si", 0.0, 0.6667, 0.4981], ["Si", 0.0, 0.1667, 0.4981], ["C", 0.1667, 0.6667, 0.4841], ["C", 0.3333, 0.0, 0.4841], ["C", 0.1667, 0.1667, 0.4841], ["C", 0.3333, 0.5, 0.4841], ["C", 0.5, 0.8333, 0.4841], ["C", 0.5, 0.3333, 0.4841], ["C", 0.6667, 0.6667, 0.4841], ["C", 0.8333, 0.0, 0.4841], ["C", 0.6667, 0.1667, 0.4841], ["C", 0.8333, 0.5, 0.4841], ["C", 0.0, 0.8333, 0.4841], ["C", 0.0, 0.3333, 0.4841], ["Si", 0.1667, 0.6667, 0.442], ["Si", 0.3333, 0.0, 0.442], ["Si", 0.1667, 0.1667, 0.442], ["Si", 0.3333, 0.5, 0.442], ["Si", 0.5, 0.8333, 0.442], ["Si", 0.5, 0.3333, 0.442], ["Si", 0.6667, 0.6667, 0.442], ["Si", 0.8333, 0.0, 0.442], ["Si", 0.6667, 0.1667, 0.442], ["Si", 0.8333, 0.5, 0.442], ["Si", 0.0, 0.8333, 0.442], ["Si", 0.0, 0.3333, 0.442], ["C", 1.0, 0.5, 0.4282], ["C", 0.1667, 0.8333, 0.4282], ["C", 0.0, 0.0, 0.4282], ["C", 0.1667, 0.3333, 0.4282], ["C", 0.3333, 0.6667, 0.4282], ["C", 0.3333, 0.1667, 0.4282], ["C", 0.5, 0.5, 0.4282], ["C", 0.6667, 0.8333, 0.4282], ["C", 0.5, 1.0, 0.4282], ["C", 0.6667, 0.3333, 0.4282], ["C", 0.8333, 0.6667, 0.4282], ["C", 0.8333, 0.1667, 0.4282], ["Si", 1.0, 0.5, 0.386], ["Si", 0.1667, 0.8333, 0.386], ["Si", 0.0, 0.0, 0.386], ["Si", 0.1667, 0.3333, 0.386], ["Si", 0.3333, 0.6667, 0.386], ["Si", 0.3333, 0.1667, 0.386], ["Si", 0.5, 0.5, 0.386], ["Si", 0.6667, 0.8333, 0.386], ["Si", 0.5, 1.0, 0.386], ["Si", 0.6667, 0.3333, 0.386], ["Si", 0.8333, 0.6667, 0.386], ["Si", 0.8333, 0.1667, 0.386], ["C", 0.1667, 0.6667, 0.3719], ["C", 0.3333, 0.0, 0.3719], ["C", 0.1667, 0.1667, 0.3719], ["C", 0.3333, 0.5, 0.3719], ["C", 0.5, 0.8333, 0.3719], ["C", 0.5, 0.3333, 0.3719], ["C", 0.6667, 0.6667, 0.3719], ["C", 0.8333, 0.0, 0.3719], ["C", 0.6667, 0.1667, 0.3719], ["C", 0.8333, 0.5, 0.3719], ["C", 0.0, 0.8333, 0.3719], ["C", 0.0, 0.3333, 0.3719], ["H", 0.1667, 0.6667, 0.3481], ["H", 0.3333, 0.0, 0.3481], ["H", 0.1667, 0.1667, 0.3481], ["H", 0.3333, 0.5, 0.3481], ["H", 0.5, 0.8333, 0.3481], ["H", 0.5, 0.3333, 0.3481], ["H", 0.6667, 0.6667, 0.3481], ["H", 0.8333, 0.0, 0.3481], ["H", 0.6667, 0.1667, 0.3481], ["H", 0.8333, 0.5, 0.3481], ["H", 0.0, 0.8333, 0.3481], ["H", 0.0, 0.3333, 0.3481], ["Si", 0.0004, 0.4987, 0.0004], ["Si", 0.1656, 0.8379, 0.9994], ["Si", 0.9937, 0.9996, 0.0008], ["Si", 0.167, 0.3324, 0.0005], ["Si", 0.3319, 0.6644, 0.9991], ["Si", 0.3322, 0.1668, 0.9995], ["Si", 0.5002, 0.5013, 0.0002], ["Si", 0.6628, 0.8355, 0.9995], ["Si", 0.4991, 0.0044, 0.0003], ["Si", 0.6694, 0.3368, 0.9999], ["Si", 0.835, 0.6657, 0.0004], ["Si", 0.8303, 0.1666, 0.9989], ["C", 0.1674, 0.6693, 0.0127], ["C", 0.332, 0.0014, 0.0139], ["C", 0.1653, 0.1658, 0.0137], ["C", 0.333, 0.5003, 0.0139], ["C", 0.4961, 0.8338, 0.0132], ["C", 0.4994, 0.3342, 0.0134], ["C", 0.6673, 0.6685, 0.0132], ["C", 0.8287, 0.0001, 0.014], ["C", 0.6661, 0.1684, 0.014], ["C", 0.8351, 0.5007, 0.0144], ["C", 0.9989, 0.8344, 0.0141], ["C", 0.0001, 0.3323, 0.0138], ["Si", 0.1671, 0.6675, 0.0555], ["Si", 0.3329, 0.0002, 0.0559], ["Si", 0.1665, 0.1665, 0.0559], ["Si", 0.3332, 0.5001, 0.056], ["Si", 0.4991, 0.8334, 0.0557], ["Si", 0.4997, 0.3332, 0.0557], ["Si", 0.6671, 0.6671, 0.0557], ["Si", 0.8321, 0.9999, 0.0559], ["Si", 0.6667, 0.1669, 0.0559], ["Si", 0.8336, 0.4999, 0.0561], ["Si", 0.9999, 0.8334, 0.056], ["Si", 0.9997, 0.3327, 0.0559], ["C", 0.1667, 0.5, 0.07], ["C", 0.3333, 0.8333, 0.07], ["C", 0.1667, 1.0, 0.07], ["C", 0.3333, 0.3333, 0.07], ["C", 0.5, 0.6667, 0.07], ["C", 0.5, 0.1667, 0.07], ["C", 0.6667, 0.5, 0.07], ["C", 0.8333, 0.8333, 0.07], ["C", 0.6667, 1.0, 0.07], ["C", 0.8333, 0.3333, 0.07], ["C", 0.0, 0.6667, 0.07], ["C", 0.0, 0.1667, 0.07], ["Si", 0.1667, 0.5, 0.1121], ["Si", 0.3333, 0.8333, 0.1121], ["Si", 0.1667, 1.0, 0.1121], ["Si", 0.3333, 0.3333, 0.1121], ["Si", 0.5, 0.6667, 0.1121], ["Si", 0.5, 0.1667, 0.1121], ["Si", 0.6667, 0.5, 0.1121], ["Si", 0.8333, 0.8333, 0.1121], ["Si", 0.6667, 1.0, 0.1121], ["Si", 0.8333, 0.3333, 0.1121], ["Si", 0.0, 0.6667, 0.1121], ["Si", 0.0, 0.1667, 0.1121], ["C", 0.1667, 0.6667, 0.1262], ["C", 0.3333, 0.0, 0.1262], ["C", 0.1667, 0.1667, 0.1262], ["C", 0.3333, 0.5, 0.1262], ["C", 0.5, 0.8333, 0.1262], ["C", 0.5, 0.3333, 0.1262], ["C", 0.6667, 0.6667, 0.1262], ["C", 0.8333, 0.0, 0.1262], ["C", 0.6667, 0.1667, 0.1262], ["C", 0.8333, 0.5, 0.1262], ["C", 0.0, 0.8333, 0.1262], ["C", 0.0, 0.3333, 0.1262], ["Si", 0.1667, 0.6667, 0.1682], ["Si", 0.3333, 0.0, 0.1682], ["Si", 0.1667, 0.1667, 0.1682], ["Si", 0.3333, 0.5, 0.1682], ["Si", 0.5, 0.8333, 0.1682], ["Si", 0.5, 0.3333, 0.1682], ["Si", 0.6667, 0.6667, 0.1682], ["Si", 0.8333, 0.0, 0.1682], ["Si", 0.6667, 0.1667, 0.1682], ["Si", 0.8333, 0.5, 0.1682], ["Si", 0.0, 0.8333, 0.1682], ["Si", 0.0, 0.3333, 0.1682], ["C", 1.0, 0.5, 0.1821], ["C", 0.1667, 0.8333, 0.1821], ["C", 0.0, 0.0, 0.1821], ["C", 0.1667, 0.3333, 0.1821], ["C", 0.3333, 0.6667, 0.1821], ["C", 0.3333, 0.1667, 0.1821], ["C", 0.5, 0.5, 0.1821], ["C", 0.6667, 0.8333, 0.1821], ["C", 0.5, 1.0, 0.1821], ["C", 0.6667, 0.3333, 0.1821], ["C", 0.8333, 0.6667, 0.1821], ["C", 0.8333, 0.1667, 0.1821], ["Si", 1.0, 0.5, 0.2243], ["Si", 0.1667, 0.8333, 0.2243], ["Si", 0.0, 0.0, 0.2243], ["Si", 0.1667, 0.3333, 0.2243], ["Si", 0.3333, 0.6667, 0.2243], ["Si", 0.3333, 0.1667, 0.2243], ["Si", 0.5, 0.5, 0.2243], ["Si", 0.6667, 0.8333, 0.2243], ["Si", 0.5, 1.0, 0.2243], ["Si", 0.6667, 0.3333, 0.2243], ["Si", 0.8333, 0.6667, 0.2243], ["Si", 0.8333, 0.1667, 0.2243], ["C", 0.1667, 0.6667, 0.2383], ["C", 0.3333, 0.0, 0.2383], ["C", 0.1667, 0.1667, 0.2383], ["C", 0.3333, 0.5, 0.2383], ["C", 0.5, 0.8333, 0.2383], ["C", 0.5, 0.3333, 0.2383], ["C", 0.6667, 0.6667, 0.2383], ["C", 0.8333, 0.0, 0.2383], ["C", 0.6667, 0.1667, 0.2383], ["C", 0.8333, 0.5, 0.2383], ["C", 0.0, 0.8333, 0.2383], ["C", 0.0, 0.3333, 0.2383], ["H", 0.1667, 0.6667, 0.2622], ["H", 0.3333, 0.0, 0.2622], ["H", 0.1667, 0.1667, 0.2622], ["H", 0.3333, 0.5, 0.2622], ["H", 0.5, 0.8333, 0.2622], ["H", 0.5, 0.3333, 0.2622], ["H", 0.6667, 0.6667, 0.2622], ["H", 0.8333, 0.0, 0.2622], ["H", 0.6667, 0.1667, 0.2622], ["H", 0.8333, 0.5, 0.2622], ["H", 0.0, 0.8333, 0.2622], ["H", 0.0, 0.3333, 0.2622], ["O", 0.9849, 0.9998, 0.9646], ["O", 0.2483, 0.7901, 0.9022], ["Y", 0.1113, 0.0028, 0.8056], ["O", 0.337, 0.4493, 0.7569], ["O", 0.6299, 0.9991, 0.7884], ["O", 0.7063, 0.5935, 0.8544], ["Y", 0.2206, 0.9226, 0.7381], ["O", 0.7562, 0.2017, 0.8417], ["Y", 0.465, 0.8501, 0.932], ["O", 0.3377, 0.1132, 0.7107], ["O", 0.3433, 0.6659, 0.6481], ["O", 0.9178, 0.7688, 0.8089], ["O", 0.509, 0.9847, 0.7101], ["Y", 0.8321, 0.8293, 0.6821], ["O", 0.129, 0.4906, 0.7964], ["O", 0.8231, 0.6141, 0.697], ["O", 0.5024, 0.0065, 0.6465], ["Y", 0.5299, 0.1719, 0.6813], ["O", 0.1416, 0.5307, 0.6973], ["O", 0.9562, 0.4711, 0.9028], ["O", 0.3344, 0.6523, 0.9613], ["O", 0.7914, 0.9679, 0.7168], ["O", 0.6741, 0.3444, 0.9639], ["Y", 0.773, 0.4597, 0.7335], ["Y", 0.0253, 0.6363, 0.7989], ["O", 0.9453, 0.2595, 0.756], ["O", 0.7502, 0.8977, 0.8462], ["O", 0.5361, 0.0418, 0.9011], ["O", 0.9383, 0.7991, 0.9099], ["O", 0.3533, 0.7198, 0.758], ["Y", 0.1324, 0.0159, 0.9348], ["O", 0.5121, 0.6678, 0.7005], ["Y", 0.1493, 0.2383, 0.8697], ["Y", 0.7071, 0.7108, 0.9345], ["Y", 0.8199, 0.4215, 0.8624], ["O", 0.3291, 0.1598, 0.9625], ["O", 0.5178, 0.5429, 0.9074], ["Y", 0.9634, 0.3018, 0.6783], ["O", 0.99, 0.9854, 0.648], ["Ga", 0.4775, 0.3794, 0.8855], ["Y", 0.3973, 0.8254, 0.802], ["O", 0.3231, 0.1857, 0.8996], ["O", 0.8005, 0.4362, 0.8086], ["O", 0.0539, 0.3692, 0.8527], ["Y", 0.0037, 0.0931, 0.7409], ["O", 0.1301, 0.2537, 0.7047], ["Y", 0.1479, 0.4984, 0.7466], ["Y", 0.9557, 0.2651, 0.8087], ["Y", 0.9252, 0.7869, 0.8604], ["O", 0.6798, 0.8343, 0.6473], ["Y", 0.6954, 0.1016, 0.739], ["O", 0.6689, 0.3466, 0.6467], ["O", 0.2218, 0.4469, 0.9081], ["O", 0.6174, 0.3314, 0.8887], ["Ga", 0.731, 0.9077, 0.8052], ["O", 0.5564, 0.3827, 0.7016], ["O", 0.6463, 0.832, 0.963], ["O", 0.8409, 0.6615, 0.9638], ["O", 0.3553, 0.1723, 0.6469], ["Y", 0.6869, 0.5651, 0.8039], ["O", 0.6452, 0.5444, 0.7556], ["O", 0.1773, 0.3379, 0.9632], ["O", 0.0434, 0.9176, 0.7092], ["O", 0.4958, 0.0135, 0.9635], ["O", 0.9874, 0.4828, 0.6463], ["Y", 0.5919, 0.2061, 0.8068], ["O", 0.1628, 0.3233, 0.6472], ["Y", 0.4277, 0.2997, 0.7476], ["O", 0.0077, 0.4978, 0.9639], ["O", 0.1308, 0.9995, 0.8556], ["Y", 0.3357, 0.9945, 0.8736], ["Y", 0.0356, 0.6533, 0.6765], ["O", 0.6184, 0.8271, 0.9012], ["Y", 0.5256, 0.2023, 0.9341], ["O", 0.5083, 0.5017, 0.6475], ["Ga", 0.6645, 0.4971, 0.6684], ["Y", 0.3169, 0.4398, 0.8091], ["Y", 0.1719, 0.5804, 0.8739], ["Y", 0.5503, 0.6751, 0.8636], ["O", 0.9099, 0.0178, 0.7886], ["O", 0.5, 0.5105, 0.9632], ["O", 0.4233, 0.0149, 0.8306], ["Y", 0.0139, 0.659, 0.9337], ["O", 0.3634, 0.6788, 0.8413], ["O", 0.7737, 0.2805, 0.7051], ["O", 0.8263, 0.1562, 0.6464], ["O", 0.8279, 0.6615, 0.6455], ["O", 0.2089, 0.8584, 0.7875], ["Ga", 0.3396, 0.4878, 0.9417], ["Y", 0.5202, 0.8505, 0.6751], ["O", 0.5829, 0.7112, 0.7995], ["O", 0.021, 0.6442, 0.8509], ["Y", 0.7372, 0.0473, 0.8792], ["O", 0.1596, 0.8478, 0.9622], ["O", 0.003, 0.5999, 0.749], ["Y", 0.3251, 0.4899, 0.6779], ["O", 0.1409, 0.2257, 0.8182], ["O", 0.383, 0.4202, 0.8555], ["O", 0.8316, 0.1719, 0.963], ["O", 0.1618, 0.832, 0.6483], ["Y", 0.5259, 0.6677, 0.7479], ["O", 0.9547, 0.1419, 0.8987], ["Y", 0.9936, 0.3186, 0.9336], ["O", 0.2007, 0.0941, 0.7614], ["O", 0.6002, 0.2345, 0.7579], ["O", 0.4777, 0.3442, 0.8005], ["Y", 0.1789, 0.1079, 0.6771]]}, "definitions": "The barrier for holes is the channel's valence edge less the insulator's, and that for electrons is the insulator's conduction edge less the channel's. By our own rule, the glass's valence edge passes over one filled level for every 20 anions, which in oxides usually puts it 0.2 to 0.7 eV under the highest, and with nitrogen can put it further. Its conduction edge passes over up to as many empty levels that are spread over fewer than ten atoms.", "run_times": ["r²SCAN and HSE06 on the channel's crystal (8 atoms): 8 s on 16 vCPUs (Intel Xeon).", "melt, quench and vibrations of the glass with PET-MAD, 6 runs (100 atoms): 735 to 2,559 s each on 4 vCPUs (AMD EPYC, Intel Xeon).", "r²SCAN relaxation of the glass in the DFT code, 6 runs (100 atoms): 115 to 402 s each on 16 vCPUs (AMD EPYC, Intel Xeon).", "levels of the glass in the DFT code, once with HSE06 and twice with dielectric-dependent PBE0, 6 runs (100 atoms): 218 to 368 s each on 16 vCPUs (AMD EPYC).", "melt and quench of the insulator on the channel with PET-MAD, 10 runs (275 atoms): 762 to 2,189 s each on 16 vCPUs (AMD EPYC, Intel Xeon).", "r²SCAN relaxation of the stack in the DFT code, 10 runs (371 atoms): 197 to 675 s each on 16 vCPUs (AMD EPYC, Intel Xeon)."]}